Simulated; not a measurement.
{"formula": "CsCr2ThO8", "space_group": "P-1", "property": "refractive index and optical absorption", "method": {"name": "r²SCAN+U by independent particles, moved to HSE06's gap, without excitons, local fields, phonons or spin–orbit coupling", "program": "dft", "known_error": "We have no test on magnets, and in our tests on 54 other crystals with direct gaps over 1.2 eV, it missed the refractive index measured below the gap by 3% on average."}, "notes": ["HSE06 can hold up moments and open a false gap in a compound that is really a metal, as many with one d electron or a mixed valence are.", "The onsets share the error of HSE06's gap. In our tests on 44 magnetic insulators of 3d metals, HSE06 missed the measured gap, mostly an edge of absorption, by 0.7 eV on average, and was usually too wide.", "The remaining notes are on the crystal's structure and ground state.", "r²SCAN+U can choose the wrong magnetic order, or give one to a crystal that really has none.", "With a U, an order of the d orbitals can distort a crystal far more than it really does."], "caution": "Some of these results are doubtful; see the notes after them.", "structure": {"cell": {"a": 5.894, "b": 10.138, "c": 10.21, "alpha": 119.44, "beta": 106.72, "gamma": 90.44}, "sites": [["Cs", "1a", 0, 0, 0], ["Cs", "1e", 0.5, 0.5, 0], ["Cr", "2i", 0.1233, 0.4608, 0.2523], ["Cr", "2i", 0.3655, 0.0334, 0.7327], ["Th", "2i", 0.2561, 0.265, 0.5031], ["O", "2i", 0.0395, 0.3576, 0.0617], ["O", "2i", 0.0646, 0.4209, 0.6681], ["O", "2i", 0.0992, 0.9264, 0.6675], ["O", "2i", 0.1626, 0.3364, 0.3261], ["O", "2i", 0.3375, 0.1569, 0.6697], ["O", "2i", 0.4067, 0.571, 0.3275], ["O", "2i", 0.4409, 0.0777, 0.3345], ["O", "2i", 0.4628, 0.1259, 0.9226]], "relaxed_in": "r²SCAN+U (U = 1 eV on Cr)", "starting_structure": "a calculated one from the Alexandria database"}, "values": {"refractive_index_at_long_wavelengths": 1.87, "electronic_permittivity": 3.51, "refractive_index_at_589_nm": 2.18, "refractive_index_at_589_nm_by_polarisation": {"at 38° from c": 2.0, "at 21° from a": 2.17, "at 19° from b": 2.34}, "birefringence_at_long_wavelengths": 0.033, "birefringence_at_589_nm": 0.341, "abbe_number": null, "onset_of_direct_absorption_at_1_per_μm_eV": 2.13, "onset_above_band_gap_eV": 0.16, "onset_of_direct_absorption_at_10_per_μm_eV": 2.23, "direct_absorption_at_589_nm_per_μm": 0.49, "efficiency_of_an_ideal_solar_cell_0.5_μm_thick_by_direct_absorption_percent": 12.3}, "ground_state": {"method": "r²SCAN+U", "program": "dft", "energy_above_hull_meV_per_atom": 82, "magnetic_order": "antiferromagnetic"}, "notes_on_the_results": {"notes": ["Every transition is moved up by 1.47 eV, which makes the least direct gap 2.00 eV, as in HSE06. The band gap in HSE06 is 1.97 eV, and without phonons nothing is absorbed between the two.", "The transition across r²SCAN+U's least direct gap is forbidden or nearly so: its Kane energy 2|p|²/m is under 0.01 eV. The first transition at that point whose mean Kane energy is 1 eV or more lies 2.96 eV higher.", "The polarisations' onsets lie close together: their spread, from where one reaches 1 per μm to where all do, is 0.07 eV.", "Up to 9 eV, the mean ε₂, smoothed by 0.1 eV, has peaks of 1.8 at 2.3 eV, 2.7 at 5.2 eV, 4.6 at 6.5 eV and 4.4 at 8.3 eV.", "Light of 589 nm lies above the direct gap, so the index there is the real part of a complex one, which we haven't tested and which can change fast with the wavelength. The mean index doesn't rise from 656 nm to 486, where it is 2.01 and 1.68, so it has no Abbe number.", "Sunlight (AM1.5G) offers 15.3 mA/cm² above the band gap of 1.97 eV, of which a film 500 nm thick on a mirror, with no reflection at its front, absorbs 8.1. With only the radiative loss of a perfect absorber with that gap, a film's efficiency would be 12.3%. That is as uncertain as the absorption near the edge.", "The shift exceeds the gap that it corrects, so the strength of the absorption near the edge is uncertain. Where that absorption is strong, the index is uncertain too, even at long wavelengths. In a magnet one shift for all transitions is crude, and those within an ion's own shell, which colour many such crystals, are missing.", "The remaining notes are on the crystal's structure and ground state.", "The crystal's relaxation began in space group P-3m1 with 12 atoms in the primitive cell, and didn't keep that symmetry.", "Against the structure on which the magnetic orders were first compared, the lowest one's relaxation shifts atoms by up to 0.17 Å.", "In our tests on oxides of tetravalent or pentavalent Cr, so narrow a gap in r²SCAN with a U was typically a quarter of HSE06's. So it may be several times too narrow, though the only one that we could set against measurement was too wide."]}, "run_times": {"this_property": ["HSE06 single point with band energies (48 atoms, 6 k-points, bands at 6 k-points, spin-polarised): 3.2 min on 32 vCPUs (Intel Xeon).", "r²SCAN+U single point with independent-particle optics (48 atoms, 128 k-points, 64-point k-mesh for the optics, 471 bands, k·p interpolation between the k-points, spin-polarised): 25 min on 32 vCPUs (Intel Xeon).", "r²SCAN+U single point with independent-particle optics (48 atoms, 128 k-points, 1 k-point for the optics, 155 empty bands, spin-polarised): 50 min on 32 vCPUs (Intel Xeon).", "Together these used 42 vCPU-hours."]}}